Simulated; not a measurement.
{"formula": "Y3Al5O12", "space_group": "Ia-3d", "property": "the band gap in LAK, TASK, mTASK or HLE17, semilocal stand-ins for a hybrid", "method": {"name": "a meta-GGA made for gaps, starting from the crystal as relaxed in r²SCAN", "program": "VASP 6.6.1", "settings": {"functional": "TASK"}, "run_in": "TASK", "in_general": "Each meta-GGA is self-consistent on the ground state's structure and magnetic order, without spin–orbit coupling. Against measured gaps, our mean signed errors for s–p semiconductors and for insulators over 4.5 eV were: TASK +0.1 and −0.5 eV, mTASK +0.4 and +0.5, LAK −0.2 and −2.4, HLE17 −0.3 and −1.7, and r²SCAN −0.6 and −2.5. All were low for oxides with empty d shells, and TASK averaged −0.7 in oxides and fluorides. VASP gives the levels, and our own scripts find the band edges. Any check in GPAW calls Libxc through a wrapper of our own for LAK and HLE17, and makes some of its PAW files afresh."}, "values": {"band_gap_in_TASK_in_eV": 6.21, "excess_of_the_least_direct_gap_over_the_band_gap_in_TASK_in_eV": 0}, "structure": {"cell": {"a": 12.01}, "sites": [["Y", "24c", 0.125, 0, 0.25], ["Al", "16a", 0, 0, 0], ["Al", "24d", 0.375, 0, 0.25], ["O", "96h", 0.0307, 0.0504, 0.6489]], "relaxed_in": "r²SCAN", "starting_structure": "a measured one from the Crystallography Open Database"}, "notes_on_the_results": {"notes": ["Band gap in TASK, by VASP, on the structure that r²SCAN gave: 6.21 eV, direct, at Γ.", "Band gap in r²SCAN itself, by our DFT code in the ground state: 5.10 eV, direct, at Γ."]}, "run_times": {"this_calculation": ["VASP, TASK ground state and band-edge search (80 atoms, 3×3×3 k-mesh): 29 min on 16 vCPUs (AMD EPYC)."]}}